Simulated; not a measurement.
{"formula": "Bi5Ga2O12", "space_group": "C2/m", "property": "orbital make-up of the electronic states", "method": {"name": "r²SCAN, with Löwdin's projections of the states", "program": "our DFT code", "known_error": "In our tests on 61 crystals, our DFT code and VASP agreed within 0.05 eV on a centre and 1 point on a share nine times in ten, but another choice of orbitals often changes a share by 10 to 60% of itself, and typically moves a centre by 0.1 eV, or by 0.3 for an early metal's d and 0.7 for a metal's p."}, "notes": ["Our DFT code projects the states on free atoms' orbitals, made orthogonal by Löwdin's method, and our own script averages over energy, so counts and shares are approximate.", "A shell's centre is the mean energy of the middle 80% of its filled states, over all its element's atoms, and its marks are the means around their 10% and 90% points. Its count includes its share of the bonds, so a formally empty shell has one too.", "What a shell has below the lowest energy that is counted, as in the 2s bands of N, O and F, is left out, so its count can be short.", "Energies are from the Fermi level, and states are counted down to −12 eV, or −17 for Bi 6s and Ga 4s. A shell may have gaps between its marks, so its centre is a mean and needn't be a level. Weight in a distant band can pull a mark far out, and the centre too.", "Densities of states are of both spins, and are converged to about 5%, except beside narrow peaks and in dips. Those at the Fermi level are averaged over about 0.1 eV, so beside a steep edge they take in its tail.", "The rest of the states lies in shells that aren't named, such as most elements' outer s, or in no orbital, as between the atoms.", "These states are calculated without spin–orbit coupling, which would split Bi 6p.", "The remaining notes are on the crystal's structure and ground state.", "Without a U, r²SCAN can turn an insulating oxide or halide with moments into a metal.", "r²SCAN can give a metal moments that are too large, or that the real one lacks, and can choose the wrong order."], "caution": "The crystal's structure or ground state is in some doubt; see the notes after the results.", "structure": {"cell": {"a": 12.502, "b": 6.081, "c": 7.065, "beta": 107.21}, "sites": [["Bi", "2a", 0, 0, 0], ["Bi", "4i", 0.3152, 0, 0.6605], ["Bi", "4i", 0.3177, 0, 0.1504], ["Ga", "4h", 0, 0.2355, 0.5], ["O", "4i", -0.0005, 0, 0.3105], ["O", "4i", 0.5002, 0, 0.6862], ["O", "8j", 0.1309, 0.235, 0.0679], ["O", "8j", 0.1636, 0.2719, 0.5862]], "relaxed_in": "r²SCAN", "starting_structure": "a calculated one from the Alexandria database"}, "values": {"filled_shells": {"Bi 6s": {"electrons_per_atom": 1.6, "centre_eV": -8.56, "lower_mark_eV": -10.4, "upper_mark_eV": -0.9}, "Bi 6p": {"electrons_per_atom": 1.2, "centre_eV": -4.11, "lower_mark_eV": -5.6, "upper_mark_eV": -2.2}, "Ga 4s": {"electrons_per_atom": 0.5, "centre_eV": -5.95, "lower_mark_eV": -7.2, "upper_mark_eV": -4.2}, "Ga 4p": {"electrons_per_atom": 0.7, "centre_eV": -3.97, "lower_mark_eV": -5.7, "upper_mark_eV": -2.2}, "O 2p": {"electrons_per_atom": 5.0, "centre_eV": -2.8, "lower_mark_eV": -5.9, "upper_mark_eV": -1.0}}, "states_at_the_fermi_level_per_eV_per_atom": 0.33, "mean_states_per_eV_per_atom_in_ranges_from_the_fermi_level": {"−1.5 to 0 eV": 0.56, "−0.3 to 0 eV": 0.41, "0 to 0.3 eV": 0.17, "0 to 1.5 eV": 0.048}, "shares_at_the_fermi_level_percent": {"O 2p": 75, "Bi 6s": 20, "Bi 6p": 3, "the rest": 2}, "states_at_the_fermi_level_per_eV_per_atom_of_its_element": {"Bi 6s": 0.25, "Bi 6p": 0.036, "Ga 4s": 0.001, "Ga 4p": 0.006, "O 2p": 0.39}}, "ground_state": {"method": "r²SCAN", "program": "our DFT code", "energy_above_hull_meV_per_atom": 61, "magnetic_order": "ferromagnetic", "kind_of_order_is_decided_in_this_method": false}, "notes_on_the_results": {"notes": ["Within 1.5 eV of the Fermi level the density of states, per eV and atom and averaged over about 0.1 eV, is highest (1.24) at −1.30 eV. Unaveraged, it is under 0.002, as in a gap or a very light band, from about +0.27 to +1.27 eV.", "The remaining notes are on the crystal's structure and ground state.", "The magnetic order is undecided, since the lowest states are too close to rank with confidence.", "By the formula's charges, its Bi has a partly filled s shell, so in the real crystal those ions may split into two valences, and have no moments. In our tests the lowest forms of BaBiO₃, SrBiO₃ and BiO₂ had two Bi sites and no moments."]}, "run_times": {"this_property": ["Our DFT code, r²SCAN single point with density of states (19 atoms, 294 k-points, 1,440-point k-mesh for the density of states, spin-polarised): 2.4 min on 16 vCPUs (AMD EPYC)."]}}